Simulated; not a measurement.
{"formula": "C10H12N2O5", "space_group": "P2_1", "property": "relaxed structure and formation energy", "method": {"name": "r²SCAN+rVV10", "program": "dft", "known_error": "On molecular and organic crystals with hydrogen in our tests, none with a Hubbard U, it put 14 formation energies 0.1 eV per atom below their measured enthalpies, and made volumes 5% too small, on average. Its competing phases and elements may have used any of our builds. Put on one zero, their energies agreed within 0.13 meV per atom in nine of ten, but about one magnetic run in fifty ended in another state."}, "notes": ["The hull is built from a list of measured and predicted phases of these elements, in the same method. Most of those were relaxed by a learned potential and then loosely by DFT, which in a few left the potential's cell as it was.", "The formation energy leaves out zero-point energy, which matters with so much hydrogen, and in our tests those of compounds rich in N–H bonds lay 0.06 to 0.19 eV per atom below their measured enthalpies.", "The cohesive energy is relative to free atoms, and not to free molecules.", "An organic compound can lie far above the hull and still keep, since its bonds change only over high barriers.", "The groups are judged by their atoms' distances, and leave out bonds to metals.", "A label such as C1 counts that element's sites, in the structure's order.", "The formation energy is relative to graphite, H₂ molecules, O₂ molecules and N₂ molecules.", "Our list of phases has no other structure of this formula, so none was compared.", "In a crystal of molecules, the gap in r²SCAN+rVV10 was typically 35 to 45% narrower than by G₀W₀ in our tests."], "structure": {"cell": {"a": 7.755, "b": 5.037, "c": 12.284, "beta": 103.57}, "sites": [["C", "2a", 0.0075, 0.0109, 0.2961], ["C", "2a", 0.0071, 0.32, 0.87], ["C", "2a", 0.1676, 0.7151, 0.2039], ["C", "2a", 0.1654, 0.1443, 0.8685], ["C", "2a", 0.1857, 0.8713, 0.3132], ["C", "2a", 0.1836, 0.3714, 0.5796], ["C", "2a", 0.2064, 0.1401, 0.7545], ["C", "2a", 0.3255, 0.9662, 0.7301], ["C", "2a", 0.3323, 0.2485, 0.9511], ["C", "2a", 0.3926, 1, 0.6318], ["H", "2a", -0.0072, 0.6912, 0.6552], ["H", "2a", -0.0027, 0.3586, 0.9558], ["H", "2a", 0.1609, 0.5008, 0.2162], ["H", "2a", 0.14, 0.941, 0.8914], ["H", "2a", 0.217, 0.7481, 0.3879], ["H", "2a", 0.2887, 1.0218, 0.318], ["H", "2a", 0.3142, 0.0904, 0.0954], ["H", "2a", 0.3358, 0.6014, 0.1202], ["H", "2a", 0.3734, 0.2596, 0.4984], ["H", "2a", 0.3616, 0.4476, 0.9248], ["H", "2a", 0.384, 0.8133, 0.789], ["H", "2a", 0.4437, 0.1196, 0.9471], ["O", "2a", 0.0376, 0.5694, 0.8198], ["O", "2a", 0.1148, 0.5391, 0.5117], ["O", "2a", 0.3145, 0.7684, 0.1552], ["O", "2a", 0.3115, 0.2688, 0.0623], ["O", "2a", 0.4885, 0.3633, 0.3914], ["N", "2a", 0.1339, 0.3362, 0.6803], ["N", "2a", 0.3183, 0.2094, 0.564]], "relaxed_in": "r²SCAN+rVV10", "before_relaxation": {"source": "a measured one from the Crystallography Open Database", "space_group": "P2_1", "cell": {"a": 7.855, "b": 5.079, "c": 12.441, "beta": 102.7}, "sites": [["C", "2a", 0.0002, 0, 0.2955], ["C", "2a", 0.0137, 0.3154, 0.8695], ["C", "2a", 0.1578, 0.707, 0.2017], ["C", "2a", 0.1705, 0.1409, 0.8681], ["C", "2a", 0.1753, 0.8606, 0.31], ["C", "2a", 0.187, 0.3581, 0.5807], ["C", "2a", 0.2131, 0.1345, 0.7549], ["C", "2a", 0.3309, 0.9649, 0.7312], ["C", "2a", 0.3337, 0.2456, 0.9496], ["C", "2a", 0.3953, 0.9927, 0.632], ["H", "2a", 0.002, 0.6606, 0.664], ["H", "2a", 0.005, 0.3526, 0.9434], ["H", "2a", 0.147, 0.5196, 0.2132], ["H", "2a", 0.152, 0.9626, 0.8882], ["H", "2a", 0.1951, 0.74, 0.3741], ["H", "2a", 0.2724, 0.9888, 0.3198], ["H", "2a", 0.306, 0.1226, 0.087], ["H", "2a", 0.324, 0.6356, 0.1238], ["H", "2a", 0.363, 0.2256, 0.5115], ["H", "2a", 0.3633, 0.4215, 0.9247], ["H", "2a", 0.3724, 0.8248, 0.7807], ["H", "2a", 0.4331, 0.1267, 0.9483], ["O", "2a", 0.0433, 0.5623, 0.8187], ["O", "2a", 0.1185, 0.5201, 0.5128], ["O", "2a", 0.3023, 0.7641, 0.1523], ["O", "2a", 0.311, 0.2653, 0.0592], ["O", "2a", 0.4883, 0.3574, 0.3912], ["N", "2a", 0.1395, 0.3263, 0.6808], ["N", "2a", 0.3199, 0.1964, 0.5646]]}}, "values": {"formation_energy_eV_per_atom": -0.41, "energy_above_hull_meV_per_atom": 202, "cohesive_energy_eV_per_atom": 4.86, "band_gap_eV": 3.76, "gap_is_direct": false, "least_direct_gap_eV": 3.81, "density_g_per_cm3": 1.71, "volume_Å3_per_atom": 8.04, "magnetic_order": "none", "covalent_groups_of_non_metals_per_formula_unit": {"C10H12N2O5": 1}, "dimensions_of_bonding": 0, "is_polar": true, "nearest_neighbours_Å": {"H–O": 0.98, "H–N": 1.03, "C–H": 1.08, "C–O": 1.22, "C–C": 1.36, "C–N": 1.37}, "neighbours": {"C1": "1 H at 1.09 Å, 1 O at 1.42 Å, 1 N at 1.49 Å and 1 C at 1.52 Å", "C2 and C3": "1 H at 1.09 Å, 1 O at 1.43 to 1.44 Å and 2 C at 1.52 to 1.54 Å", "C4": "1 H at 1.09 Å and 3 C (1 at 1.51, 1 at 1.52 and 1 at 1.54 Å)", "C5": "2 H at 1.09 Å (110° apart) and 2 C at 1.52 and 1.53 Å (C–C–C 103°)", "C6": "1 O at 1.22 Å and 2 N at 1.37 and 1.39 Å", "C7": "2 C at 1.36 and 1.51 Å and 1 N at 1.37 Å", "C8": "1 H at 1.08 Å and 2 C at 1.36 and 1.43 Å (C–C–C 121°)", "C9": "2 H at 1.09 Å (108° apart), 1 O at 1.42 Å and 1 C at 1.54 Å (O–C–C 113°)", "C10": "1 O at 1.24 Å, 1 N at 1.38 Å and 1 C at 1.43 Å", "H1, H2, H3, H4, H5, H6, H10, H11 and H12": "1 C at 1.08 to 1.09 Å", "H7 and H8": "1 O at 0.98 Å, facing 1 O at 1.78 to 1.81 Å (O–H···O 163 to 179°)", "H9": "1 N at 1.03 Å, facing 1 O at 1.83 Å (N–H···O 175°)", "O1": "2 C at 1.42 and 1.44 Å (103° apart)", "O2 and O5": "1 C at 1.22 to 1.24 Å", "O3 and O4": "1 H at 0.98 Å and 1 C at 1.42 to 1.43 Å", "N1": "3 C (1 at 1.37, 1 at 1.39 and 1 at 1.49 Å)", "N2": "1 H at 1.03 Å and 2 C at 1.37 and 1.38 Å (C–N–C 126°)"}, "lowest_mixture_of_other_formulas": [{"formula": "(NH4)2CO3·H2O", "space_group": "Pnma", "share_of_atoms": 0.586, "formation_energy_eV_per_atom": -0.855, "structure_is_from": "OQMD"}, {"formula": "C", "share_of_atoms": 0.31}, {"formula": "H2O", "space_group": "R-3", "share_of_atoms": 0.103, "formation_energy_eV_per_atom": -1.067, "structure_is_from": "the Materials Project"}], "energy_above_that_mixture_meV_per_atom": 202}, "measured": ["Measured at 100 K: a = 7.855 Å, b = 5.079 Å, c = 12.441 Å and β = 102.70° (Yu et al., RSC Advances, 2014; COD 7217012). The relaxed volume is 3.7% smaller. In the measured cell, the relaxed fractional coordinates put every atom but H within 0.10 Å of its measured place, and every H within 0.24 Å. A measured place of H is often rough, above all where it was found with X-rays, which hardly see H and put it too near the atom that it is bonded to."], "notes_on_the_results": {"notes": ["DFT reaches this structure both by itself and after a learned potential has taken the relaxation's first steps. No distortion of lower symmetry was looked for, except any that an order of spins or orbitals brings, so the crystal may be unstable against one.", "The strongest bonds, judged by their lengths, form separate C₁₀H₁₂O₅N₂ groups, and the shortest contact between those is H–O at 1.78 Å. Between atoms other than H it is O–O at 2.76 Å.", "No moments survive from a start with parallel spins.", "The band gap is indirect, from Γ to the zone-boundary point k = (0.5, 0.5, −0.5). The least direct gap lies at a point near k = (0, 0.46, 0.46). Here k is in the reciprocal axes of the conventional cell."]}, "run_times": {"relaxation_and_ground_state": ["The learned potential PET-MAD, first guess at the structure, which DFT may not use (58 atoms): 45 s on 4 vCPUs (AMD EPYC).", "r²SCAN+rVV10 single point, 2 runs (58 atoms, 18 k-points, spin-polarised): 13 to 17 s each on 16 vCPUs (AMD EPYC).", "r²SCAN+rVV10 relaxation, 5 runs (58 atoms): from 11 s (18 k-points, 2 steps) to 27 s (96 k-points, 2 steps) on 16 vCPUs, summing to 95 s.", "r²SCAN+rVV10 single point with band energies, 3 runs (58 atoms, 18 k-points): from 13 s (bands at 23 k-points) to 40 s (bands at 77 k-points) on 16 vCPUs (AMD EPYC), summing to 71 s.", "Together these used 55 vCPU-minutes."]}}